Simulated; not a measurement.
{"property": "how strain changes a hop's barrier", "host": "zinc-blende GaAs", "formula": "GaAs", "defect": "an interstitial B", "symbol": "B_i", "method": "Plane-wave PAW DFT, in a supercell of 256 sites with one k-point away from Γ, Gaussian smearing of 0.01 eV and no symmetry, at 0 K and without vibrations, dispersion or spin–orbit coupling. The starts are the lowest form and the highest saddle of the lowest path for long-range travel that a search with elastic bands had found in r²SCAN, without strain and with an older build. r²SCAN relaxed the atoms to 0.005 eV/Å without strain, and to 0.01 at each strain of the series. The saddle, to twice those forces, came from a minimum-mode search that tested its curvature and order once but not its ends, and was mostly followed by relaxations across that mode and our own Newton steps along it. HSE06 and PBEsol each moved the atoms again, without strain. Each method has its own lattice and elastic constants, and its cutoff's middle is 450 eV in r²SCAN, 390 eV in HSE06 and 390 eV in PBEsol. Each relaxed cell was searched for lower electronic states. A strained one starts from the unstrained structure and magnetic order, so another form may come lower under strain. Dipoles come from the stress less the perfect supercell's, averaged over the defect's own symmetry. Charged formation energies have Kumagai and Oba's correction, with r²SCAN's static permittivity and its slope in the strain. Their dipoles take the band edge's own slope, in place of the program's estimated offset. A barrier is a plain difference of energies.", "known_error": "This kind missed its check against measurements. The main methods missed five measured migration volumes, all small, by 93% of their mean size on average. Only one was in a host with a gap, germanium, where r²SCAN has the right sign but over twice the size. No saddle's anisotropy was checked. A migration volume can depend on the supercell's size, mostly in oxides and Ge. In r²SCAN a larger supercell changed 13 of 77 migration volumes by over 10% and 0.5 Å³, with a median of 19% among those. Ten of them were among the 32 in oxides, and two among the five in Ge.", "definitions": "Strain and stress are positive in tension. The conventional cell's a lies along x and its b in the plane of x and y, and tensors are listed as xx, yy, zz, yz, xz and xy. The elastic dipole is minus the formation energy's slope in the strain, with the atoms' chemical potentials fixed. The relaxation volume is that energy's slope in the pressure, where 1 Å³ is 6.24 meV/GPa. It's the crystal's change of volume at a fixed number of sites. An atom's listed neighbours are only its nearest, and may leave out bonds that are over about a tenth longer. A charged defect's values depend on where its electrons go, and have the Fermi level tied to the valence band's top unless they name the conduction band. Where a strain splits either edge, dipoles and slopes take its mean. The barrier is the saddle's energy over the lowest form's, which needn't lie beside it, and leaves out the defect's formation. The migration dipole is the saddle's less the mean over the lowest form's orientations, and a positive migration volume means that pressure raises the barrier. Under biaxial strain the crystal is a film on the named plane with a free face, and under uniaxial stress a bar along the named direction with free sides, both by linear elasticity. Slopes are for the printed orientation under each equivalent plane or direction. The series takes at each sign the one that lowers the energy most, as if the defect could turn, and does so for the form and the saddle separately, so it gives the easiest copy of this hop, which needn't be enough for long-range travel. The barrier's slopes hold only while a strain splits the lowest form's orientations by less than kT.", "notes": ["Another form lay within 0.15 eV of the lowest, and could fall below it under strain.", "This charge needn't be the stable one at a given Fermi level."], "host_crystal": {"space_group": "F-43m", "a_b_c_Å": {"r²SCAN": [5.668, 5.668, 5.668], "HSE06": [5.684, 5.684, 5.684], "PBEsol": [5.659, 5.659, 5.659]}, "volume_per_atom_Å3": {"r²SCAN": 22.76, "HSE06": 22.95, "PBEsol": 22.66}, "bulk_modulus_GPa": {"r²SCAN": 72, "HSE06": 72, "PBEsol": 69}, "elastic_constants_in_r²SCAN_GPa": {"C11": 117, "C12": 50, "C44": 60}, "band_gap_eV": {"r²SCAN": 0.96, "HSE06": 1.28, "PBEsol": 0.43}, "gap_under_pressure_meV_per_GPa": {"r²SCAN": 110.7, "HSE06": 117.0, "PBEsol": 107.0}}, "lowest_form": {"charge": 1, "net_spin_μB": 0, "structure_in_r²SCAN": {"point_group_within_0.04_Å": "mm2", "in_words": "One B has 1 Ga at 1.96 Å and 2 As at 1.99 to 2.00 Å, and lies 1.08 Å from a site of Ga, which in the perfect crystal has 4 neighbours at a mean 2.45 Å. One Ga has 1 B at 1.96 Å and 2 As at 2.35 Å, and lies 0.88 Å from a site of Ga, which in the perfect crystal has 4 neighbours at a mean 2.45 Å. The host's other largest moves are As by 0.37 Å, As by 0.37 Å, As by 0.31 Å and As by 0.31 Å.", "nearest_atoms_Å": ["Ga 0.00 -0.98 0.00", "B 0.00 0.98 0.00", "As -1.34 1.60 1.34", "As 1.34 1.60 -1.34", "As 1.55 -1.83 1.55", "As -1.55 -1.83 -1.55"]}, "Bader_charges_and_volumes_in_r²SCAN": "B -0.11 e and 13.3 Å³; Ga +0.67 e and 17.9 Å³; the perfect host's As -0.77 e and 28.9 Å³; the perfect host's Ga +0.77 e and 16.6 Å³", "elastic_dipole_eV": {"r²SCAN": [4.5, 16.8, 4.5, 0.0, 3.4, 0.0], "HSE06": [4.3, 16.6, 4.3, 0.0, 3.6, 0.0], "PBEsol": [4.3, 15.3, 4.3, 0.0, 3.0, 0.0]}, "relaxation_volume_Å3": {"r²SCAN": 19.1, "HSE06": 18.7, "PBEsol": 18.4}, "relaxation_volume_with_the_Fermi_level_at_the_conduction_band_Å3": {"r²SCAN": 36.8, "HSE06": 37.4, "PBEsol": 35.5}}, "saddle": {"charge": 1, "net_spin_μB": 0, "structure_in_r²SCAN": {"point_group_within_0.04_Å": "m", "in_words": "One B lies between the sites, with 1 As at 1.89 Å and 1 Ga at 1.92 Å. One Ga has 1 B at 1.92 Å and 2 As at 2.37 Å, and lies 0.78 Å from a site of Ga, which in the perfect crystal has 4 neighbours at a mean 2.45 Å. The host's other largest moves are As by 0.60 Å, As by 0.32 Å and As by 0.32 Å.", "nearest_atoms_Å": ["Ga -0.35 0.35 -0.82", "B 0.35 -0.35 0.82", "As 1.49 -1.49 1.82", "As 1.29 1.80 -1.74", "As -1.80 -1.29 -1.74"]}, "Bader_charges_and_volumes_in_r²SCAN": "B -0.17 e and 16.0 Å³; Ga +0.68 e and 16.8 Å³", "elastic_dipole_eV": {"r²SCAN": [7.1, 7.1, 14.0, -4.2, 4.2, 1.4], "HSE06": [6.9, 6.9, 13.7, -4.1, 4.1, 1.6], "PBEsol": [6.7, 6.7, 12.5, -3.7, 3.7, 1.3]}, "relaxation_volume_Å3": {"r²SCAN": 20.8, "HSE06": 20.5, "PBEsol": 19.9}, "relaxation_volume_with_the_Fermi_level_at_the_conduction_band_Å3": {"r²SCAN": 38.6, "HSE06": 39.2, "PBEsol": 37.0}}, "hop": {"largest_moves_between_its_ends": "B by (0.9, -0.9, -0.1) Å and As by (0.7, -0.7, 0.3) Å", "barrier_eV": {"r²SCAN": 0.75, "HSE06": 0.8, "PBEsol": 0.76}, "migration_dipole_eV": {"r²SCAN": [-1.5, -1.5, 5.4, -4.2, 4.2, 1.4], "HSE06": [-1.5, -1.5, 5.3, -4.1, 4.1, 1.6], "PBEsol": [-1.3, -1.3, 4.6, -3.7, 3.7, 1.3]}, "migration_volume_Å3": {"r²SCAN": 1.8, "HSE06": 1.8, "PBEsol": 1.5}, "slopes_of_the_barrier": {"meV_per_%_of_biaxial_strain": {"(0 0 1)": {"r²SCAN": 76, "HSE06": 74, "PBEsol": 67}, "(0 1 0), (1 0 0)": {"r²SCAN": -51, "HSE06": -51, "PBEsol": -44}}, "meV_per_%_of_strain_under_uniaxial_stress": {"[1 1 0]": {"r²SCAN": 23, "HSE06": 21, "PBEsol": 19}, "[1 -1 0]": {"r²SCAN": 51, "HSE06": 52, "PBEsol": 46}, "[1 0 -1], [0 1 1]": {"r²SCAN": 17, "HSE06": 17, "PBEsol": 17}, "[0 1 -1], [1 0 1]": {"r²SCAN": -68, "HSE06": -66, "PBEsol": -60}}}, "classical_rates_with_an_assumed_prefactor_of_1e13_per_s": {"at_400_°C": {"log10_of_hops_per_s": {"r²SCAN": 7.4, "HSE06": 7.0, "PBEsol": 7.3}, "factor_at_1_GPa_of_pressure": {"r²SCAN": 0.83, "HSE06": 0.83, "PBEsol": 0.85}, "range_of_the_methods_in_decades": 0.4}}}, "agreement_of_the_methods": "Each of the defect's volumes and slopes has 3 methods. Of the 11 that aren't close to zero, they agree on every sign, and their range is a median 11% of the largest size.", "series_in_r²SCAN": {"hydrostatic_pressure": {"volume_change_%": [-1.5, 0.0, 1.5], "pressure_GPa": [1.13, 0.0, -1.05], "lowest_form": {"mean_distance_from_B_to_its_1_nearest_Ga_Å": [1.95, 1.955, 1.959]}, "saddle": {"mean_distance_from_B_to_its_1_nearest_As_Å": [1.889, 1.893, 1.897]}, "barrier_eV": [0.763, 0.752, 0.74]}, "biaxial_strain_on_(0 0 1)_unless_another_is_named": {"strain_%": [-2.0, -1.0, 0.0, 1.0, 2.0], "stress_GPa": [-2.68, -1.29, 0.0, 1.2, 2.31], "volume_change_per_unit_strain": 1.15, "lowest_form": {"plane": ["(0 1 0)", "(0 1 0)", null, "(0 0 1)", "(0 0 1)"], "mean_distance_from_B_to_its_1_nearest_Ga_Å": [1.953, 1.954, 1.955, 1.959, 1.965]}, "saddle": {"plane": ["(0 0 1)", "(0 0 1)", null, "(0 1 0)", "(0 1 0)"], "mean_distance_from_B_to_its_1_nearest_As_Å": [1.878, 1.885, 1.893, 1.893, 1.893]}, "barrier_eV": [0.918, 0.831, 0.752, 0.775, 0.797]}, "uniaxial_stress_along_[1 1 0]_unless_another_is_named": {"strain_%": [-1.0, 0.0, 1.0], "stress_GPa": [-1.26, 0.0, 1.19], "volume_change_per_unit_strain": 0.56, "lowest_form": {"direction": ["[1 0 -1]", null, "[1 1 0]"], "mean_distance_from_B_to_its_1_nearest_Ga_Å": [1.954, 1.955, 1.957]}, "saddle": {"direction": ["[1 -1 0]", null, "[0 1 -1]"], "mean_distance_from_B_to_its_1_nearest_As_Å": [1.887, 1.893, 1.895]}, "barrier_eV": [0.812, 0.752, 0.723]}}, "run_times": ["r²SCAN relaxation and search for lower states of the perfect supercell, in the DFT code (256 atoms): 281 s on 32 vCPUs (AMD EPYC).", "r²SCAN relaxation and search for lower states, in the DFT code (257 atoms): 432 s on 32 vCPUs (AMD EPYC).", "r²SCAN relaxations and searches for lower states under strain of the perfect supercell, in the DFT code, 7 runs (256 atoms): 473 to 864 s each on 32 vCPUs (AMD EPYC).", "r²SCAN relaxations and searches for lower states under strain, in the DFT code (257 atoms): 3,415 s on 32 vCPUs (AMD EPYC).", "r²SCAN saddle search and search for lower states, in the DFT code (257 atoms): 2,248 s on 32 vCPUs (AMD EPYC).", "r²SCAN saddle searches and searches for lower states under strain, in the DFT code (257 atoms): 4,803 s on 32 vCPUs (AMD EPYC).", "HSE06 relaxation and search for lower states of the perfect supercell, in the DFT code (256 atoms): 90 s on one H200.", "HSE06 relaxation and search for lower states, in the DFT code (257 atoms): 106 s on one H200.", "HSE06 saddle search and search for lower states, in the DFT code (257 atoms): 112 s on one H100.", "PBEsol relaxation and search for lower states of the perfect supercell, in the DFT code (256 atoms): 171 s on 32 vCPUs (AMD EPYC).", "PBEsol relaxation and search for lower states, in the DFT code (257 atoms): 235 s on 32 vCPUs (AMD EPYC).", "PBEsol saddle search and search for lower states, in the DFT code (257 atoms): 383 s on 32 vCPUs (AMD EPYC)."]}